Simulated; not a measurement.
{"formula": "VFe4AlSi2", "space_group": "R-3m", "property": "large polarons", "method": {"name": "r²SCAN, by Fröhlich's model and Feynman's solution of it, from the band masses, the Born charges and the vibrations at Γ", "program": "dft", "known_error": "In our tests on six simple semiconductors and halides, the electrons' coupling lay within 20% of the value that follows from measurements in five (listed by Devreese, arXiv:cond-mat/0004497) and was half of it in CuCl (whose measured phonon we took from memory), and holes, edges of d or f bands and compounds of Pb, Bi or Po weren't tested."}, "notes": ["Masses are in electron masses, at the polar phonons' energy from each band edge, and α is the Fröhlich coupling. The model leaves out short-range forces, which can trap a carrier whatever its α.", "Here k is in the reciprocal vectors of the cell that is given.", "The remaining notes are on the crystal's structure and ground state.", "In an intermetallic compound, boride, carbide or silicide of a transition metal, the gap in r²SCAN can be too wide as well as too narrow."], "caution": "Some of these results are doubtful; see the notes after them.", "structure": {"cell": {"a": 3.92, "c": 19.24}, "sites": [["V", "3a", 0, 0, 0], ["Fe", "6c", 0, 0, 0.1236], ["Fe", "6c", 0, 0, 0.3732], ["Al", "3b", 0, 0, 0.5], ["Si", "6c", 0, 0, 0.2486]], "relaxed_in": "r²SCAN", "starting_structure": "a guess, made by putting other elements into another crystal's structure, and relaxing or resizing it with learned potentials"}, "values": {"electron_frohlich_coupling": 0.463, "electron_polaron_binding_meV": 25, "electron_polaron_mass_m_e": 3.8, "hole_frohlich_coupling": 0.206, "hole_polaron_binding_meV": 11, "hole_polaron_mass_m_e": 0.72, "mean_longitudinal_polar_phonon_meV": 54}, "ground_state": {"method": "r²SCAN", "program": "dft", "energy_above_hull_meV_per_atom": 0, "magnetic_order": "none"}, "notes_on_the_results": {"notes": ["ε∞ is 29.33 and ε₀ is 55.1, and 1/ε∞ − 1/ε₀, as a mean over directions, is 0.0160. The longitudinal polar modes that screen most lie at about 52 meV.", "Electrons, at the zone-boundary point k = (0, 0.5, 1): the conductivity mass is 3.5, and α uses ⟨√m⟩² = 3.3. Summed over the polar modes, α is 0.46, and with a mean phonon of 54 meV the length √(ħ/2mω) is 4.6 Å. The polaron is bound by 25.2 meV, and its mass is 3.8. With the band's anisotropy, the coupling adds to the polaron's mass, to first order, as α = 0.62 would in a round band. By direction and band, the masses run from about 1.3 to 27 or more, so one mass stands for them only roughly. So heavy a carrier, with so short a length, may really be a small polaron, which this model doesn't describe. Many carriers would lie further from the edge than the band was followed, so the conductivity mass and the polaron's mass are rough.", "Holes, at Γ: the conductivity mass is 0.70, and α uses ⟨√m⟩² = 0.66, over 3 bands. Summed over the polar modes, α is 0.21, and with a mean phonon of 54 meV the length √(ħ/2mω) is 10.3 Å. The polaron is bound by 11.2 meV, and its mass is 0.72. By direction and band, the masses run from about 0.33 to 1.1 or more, so one mass stands for them only roughly.", "Each band within 0.12 eV of an edge is calculated out to 0.4 Å⁻¹ from it, and interpolated smoothly between the calculated directions. The conductivity mass is from the carriers' mean squared speed in those bands, by Boltzmann's weights. Their kT is set to two fifths of the phonons' energy, so that a parabolic band's current would be carried at that energy.", "For the coupling and the range of masses, a band is taken as a parabola in each direction, which understates α and the polaron's mass where it flattens further out. Where it doesn't reach the phonons' energy, the parabola is fitted where it comes nearest to that, and is rough. In the coupling, a split-off band counts by its Boltzmann factor at 300 K, or is left out if it's over 0.04 eV away and flat in some direction. A polaron's mass is the conductivity mass times the factor that Feynman's whole solution gives for the ellipsoid that best fits its band.", "With so narrow a calculated gap, ε∞ and a light band's mass can be far off, and the polarons' values with them."]}, "run_times": {"this_property": ["r²SCAN DFPT Γ-point phonons, permittivity and Born charges with their ground state (8 atoms, 500 k-points, further k-points of its own for the field's response): 28 s on 16 vCPUs (AMD EPYC).", "r²SCAN single point with band energies, 2 runs (8 atoms, 256 k-points): 8 s (bands at 56 k-points) and 13 s (bands at 98 k-points) on 4 vCPUs (AMD EPYC).", "Together these used 8.9 vCPU-minutes."]}}